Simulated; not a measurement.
{"material": "amorphous SiO₂/largely crystalline HfO₂ with an oxide layer of 50% Nd and 50% W", "family": "dipole layers between amorphous silica and largely crystalline hafnia", "design": {"dopant": "W", "codopant": "Nd", "share": 50}, "added_cations_1e14_per_cm2": {"Nd": 3.63, "W": 3.63}, "method": "Learned potentials made this structure. NEP89 quenched the two films, and PET-MAD relaxed them, and then, with every mass set to 25 u, melted the middle of the stack at 5000 K, held it at 3200 K for 4.5 ps, cooled it to 1400 K in 9 ps and then to 100 K, and relaxed it. r²SCAN in our DFT code at 500 eV (PAW, Γ point, dipole correction) then relaxed it for up to 12 steps, towards 0.12 eV/Å. Atoms tagged 0 stayed where the potentials put them, and those tagged 2 moved as one body. The undoped stacks' and crystalline oxides' values were calculated beforehand in our DFT code, with the same PAW files. A threshold shift is the vacuum step of a blank, which is the same stack with a layer of HfO₂, less this stack's. The learned potential is poor for open 4f shells, so it melted La in place of Nd, and only the DFT relaxation tells the two apart. There Nd is trivalent, with its 4f electrons held in the core, so their levels are left out of the gap.", "check_against_measurements": "This method missed its check: for six elements, differences between mean shifts were 0.32 V off, where 0.25 was allowed and predicting no change gives 0.44. That supports a large change's direction, and not its size. The other quantities are unchecked. No measured shift was compared for Nd. No measured shift was compared for W.", "limits": "There is no silicon channel, gate metal or fixed charge, and the layer was put at the interface by hand. The potentials have no explicit long-range electrostatics. PET-MAD's energies favour large dipoles more than r²SCAN's do, so it probably exaggerates differences between layers. The slab's free faces can set its gap. The melt's height is fixed by an assumed volume for each oxide, which the added thickness mostly repeats.", "note": "This is one small glass. Its step scatters from glass to glass by 0.6 to 1.2 V, depending on the layer, so only the mean of many is a prediction. A state's shares are as our DFT code divides it among the atoms, and another division would give other shares.", "caution": "Some of these results are doubtful; see the notes after them.", "zero_of_the_shifts": "The blank only adds HfO₂ to HfO₂, which should shift nothing, yet its vacuum step lies 0.26 ± 0.05 V from that of the stack with no layer, for an unknown cause. So the zero of these shifts is unsure by about that much, and those from the blank were mostly more negative than the measured ones.", "threshold_shift_of_all_cells_V": {"mean": -0.322, "standard_error": 0.081, "cells": 128, "mean_from_the_stack_with_no_layer": -0.058}, "r2SCAN": {"vacuum_step_hafnia_less_silica_eV": -0.684, "slab_gap_eV": 3.505, "highest_filled_state_shares": {"Si": 0.03, "O": 0.95, "Hf": 0.0, "Nd": 0.01, "W": 0.0}, "lowest_empty_state_shares": {"Si": 0.01, "O": 0.41, "Hf": 0.01, "Nd": 0.01, "W": 0.55}, "threshold_shift_V": -0.795, "largest_force_left_eV_per_angstrom": 0.109, "dopants": {"Nd": {"effective_coordination_number": 5.03, "oxygen_bond_angstrom": 2.34, "share_of_its_oxygens_on_Si": 0.63, "share_of_its_oxygens_on_Hf": 0.16}, "W": {"effective_coordination_number": 4.16, "oxygen_bond_angstrom": 1.824, "share_of_its_oxygens_on_Si": 0.12, "share_of_its_oxygens_on_Hf": 0.38}}, "Si_O_Si_bridges": 42, "oxygens_on_one_Si": 13, "O_O_bonds": 0}, "structure_from_the_learned_potentials": {"cell_angstrom": [10.5, 10.5, 30.0], "elements": "Si O Si O O O O O O Si O O Si O O O Si O O O Si O O O Si O O O O O Si O Si Si Si Si Si Si O O O O O Si Si O O O Si O O Si O Si Si O O Si O Si O O O O Si O O O O O Si O O Hf O O O O O O O O Hf Hf O Hf O O Hf O O O O O O O O O Hf Hf Hf Hf Hf Hf Hf O Hf O O O O O Hf Hf Hf Hf O O O Hf O O O Hf O O O Hf O O O O O Hf Hf O O O O Hf O Hf O O Nd O O W W O O Nd W O O O O O W O Nd O O O Nd O O O O O", "tags": "00101001100001000111111100000101000011100011011011010110011001000110111021122122111211212121211222121211122111121121221122221122221212211212122111111111111111111111111111", "positions_angstrom": [[4.132, 8.754, 5.884], [2.688, 8.373, 5.182], [2.041, 10.117, 11.713], [7.721, 10.191, 6.245], [7.969, 7.418, 9.986], [3.812, 10.216, 6.492], [1.936, 1.716, 6.003], [4.311, 2.263, 10.251], [4.957, 6.997, 12.866], [5.612, 3.394, 6.596], [0.353, 2.418, 8.092], [10.269, 0.332, 6.598], [8.254, 7.881, 8.42], [9.645, 2.611, 10.276], [8.756, 3.938, 7.855], [3.432, 5.638, 8.302], [9.342, 2.672, 8.686], [5.26, 4.086, 18.748], [8.737, 5.093, 14.195], [6.825, 2.356, 10.412], [6.022, 8.15, 13.326], [5.332, 4.648, 10.518], [10.483, 2.83, 12.699], [1.314, 6.536, 9.948], [0.407, 1.832, 6.554], [3.043, 1.366, 8.272], [9.001, 9.326, 8.402], [4.945, 4.82, 6.173], [0.233, 7.231, 5.504], [1.578, 8.583, 11.764], [9.237, 6.753, 5.942], [3.563, 7.778, 9.735], [8.638, 3.799, 6.228], [2.546, 6.866, 8.927], [3.883, 5.871, 6.747], [1.753, 7.31, 6.03], [1.108, 7.045, 11.488], [7.115, 1.88, 11.951], [2.669, 0.071, 10.306], [9.83, 2.774, 5.727], [2.514, 5.866, 5.852], [5.71, 3.415, 8.2], [3.277, 10.466, 12.747], [4.514, 2.999, 17.791], [7.04, 8.724, 6.026], [5.491, 9.154, 11.79], [1.761, 2.531, 10.499], [8.46, 1.379, 8.208], [5.55, 3.226, 9.832], [0.673, 0.592, 11.84], [4.424, 7.41, 6.772], [8.373, 7.048, 11.616], [5.634, 8.903, 5.222], [7.495, 4.679, 13.274], [0.381, 2.186, 11.281], [9.16, 6.843, 7.565], [8.917, 5.226, 5.514], [2.93, 1.597, 9.834], [9.969, 7.015, 11.789], [3.354, 1.25, 6.704], [6.888, 8.104, 7.548], [1.779, 5.976, 12.477], [7.098, 3.296, 5.931], [4.581, 2.198, 6.192], [8.854, 0.055, 7.358], [7.587, 3.166, 12.756], [4.437, 5.845, 16.428], [1.863, 7.658, 7.649], [7.672, 5.607, 11.863], [6.083, 4.75, 14.007], [4.918, 10.346, 12.716], [8.114, 7.74, 5.28], [9.203, 1.598, 24.763], [6.952, 1.489, 19.409], [8.106, 5.08, 21.128], [6.394, 1.595, 24.814], [9.204, 5.1, 24.761], [8.119, 8.643, 21.161], [1.464, 3.346, 23.002], [3.959, 8.596, 24.764], [2.94, 10.338, 19.141], [7.972, 3.322, 19.207], [1.575, 8.659, 19.446], [10.498, 10.344, 24.39], [5.454, 5.142, 20.939], [4.278, 3.429, 20.714], [3.954, 1.602, 24.759], [8.149, 6.891, 19.284], [7.832, 1.597, 23.291], [5.418, 1.729, 20.699], [3.995, 6.846, 22.805], [3.309, 2.785, 18.938], [9.21, 8.598, 24.764], [2.189, 3.482, 14.534], [0.088, 5.121, 20.977], [3.951, 5.1, 24.765], [6.393, 5.096, 24.815], [3.989, 3.353, 22.805], [6.926, 5.206, 19.4], [5.248, 6.847, 24.39], [6.896, 8.594, 19.488], [2.583, 5.098, 23.289], [9.5, 3.362, 20.682], [9.518, 6.89, 20.742], [4.303, 6.875, 20.646], [6.714, 3.347, 23.001], [0.001, 6.847, 24.386], [3.801, 3.108, 16.37], [0.422, 10.345, 19.13], [5.649, 10.245, 19.097], [8.106, 1.582, 21.148], [9.24, 3.346, 22.807], [1.484, 5.223, 19.457], [1.579, 1.535, 19.406], [7.831, 5.097, 23.29], [4.243, 10.355, 20.654], [9.243, 10.345, 22.806], [1.145, 5.097, 24.812], [5.643, 6.902, 19.001], [9.534, 10.359, 20.701], [1.144, 1.596, 24.818], [6.4, 8.598, 24.816], [6.718, 10.346, 22.998], [5.244, 3.347, 24.388], [7.032, 5.655, 17.214], [5.402, 8.577, 20.927], [6.719, 6.848, 23.004], [5.251, 10.345, 24.389], [1.467, 10.347, 23.002], [3.994, 10.344, 22.807], [0.587, 3.399, 19.24], [9.244, 6.848, 22.804], [2.971, 6.886, 19.12], [2.586, 8.598, 23.29], [2.58, 1.597, 23.291], [2.856, 1.616, 21.134], [2.858, 5.006, 21.002], [1.47, 6.849, 22.996], [0.149, 8.64, 20.969], [10.494, 3.346, 24.39], [0.117, 1.607, 20.898], [7.836, 8.597, 23.292], [1.151, 8.595, 24.813], [2.873, 8.605, 21.106], [0.378, 4.854, 13.936], [8.549, 1.391, 14.944], [6.335, 7.389, 14.933], [5.983, 6.969, 16.66], [9.609, 0.843, 13.709], [1.516, 1.828, 17.241], [7.543, 8.006, 12.631], [5.224, 10.262, 16.612], [2.217, 1.958, 15.621], [3.393, 0.644, 15.43], [8.367, 0.855, 12.202], [2.233, 6.67, 15.125], [5.708, 1.25, 12.558], [0.81, 1.26, 14.684], [2.698, 6.895, 16.82], [1.698, 8.288, 17.326], [3.996, 5.163, 14.062], [6.796, 8.522, 17.318], [0.412, 6.897, 19.23], [8.15, 10.363, 19.179], [5.373, 6.895, 10.53], [4.282, 8.141, 16.882], [9.724, 9.658, 13.937], [5.695, 1.865, 17.686], [1.855, 5.371, 17.399], [5.494, 9.579, 14.113]]}, "structure_after_r2SCAN": {"cell_angstrom": [10.5, 10.5, 30.0], "elements": "Si O Si O O O O O O Si O O Si O O O Si O O O Si O O O Si O O O O O Si O Si Si Si Si Si Si O O O O O Si Si O O O Si O O Si O Si Si O O Si O Si O O O O Si O O O O O Si O O Hf O O O O O O O O Hf Hf O Hf O O Hf O O O O O O O O O Hf Hf Hf Hf Hf Hf Hf O Hf O O O O O Hf Hf Hf Hf O O O Hf O O O Hf O O O Hf O O O O O Hf Hf O O O O Hf O Hf O O Nd O O W W O O Nd W O O O O O W O Nd O O O Nd O O O O O", "tags": "00101001100001000111111100000101000011100011011011010110011001000110111021122122111211212121211222121211122111121121221122221122221212211212122111111111111111111111111111", "positions_angstrom": [[4.132, 8.754, 5.884], [2.688, 8.373, 5.182], [2.057, 10.24, 11.717], [7.721, 10.191, 6.245], [7.962, 7.425, 9.963], [3.812, 10.216, 6.492], [1.936, 1.716, 6.003], [4.328, 2.396, 10.241], [5.053, 7.274, 12.845], [5.612, 3.394, 6.596], [0.353, 2.418, 8.092], [10.269, 0.332, 6.598], [8.254, 7.881, 8.42], [9.644, 2.65, 10.266], [8.756, 3.938, 7.855], [3.432, 5.638, 8.302], [9.342, 2.672, 8.686], [5.511, 4.873, 18.458], [8.601, 5.338, 14.251], [6.872, 2.553, 10.454], [6.116, 8.462, 13.217], [5.377, 4.826, 10.401], [10.482, 2.95, 12.624], [1.318, 6.566, 9.978], [0.407, 1.832, 6.554], [3.043, 1.366, 8.272], [9.001, 9.326, 8.402], [4.945, 4.82, 6.173], [0.233, 7.231, 5.504], [1.523, 8.731, 11.701], [9.237, 6.753, 5.942], [3.564, 7.772, 9.742], [8.638, 3.799, 6.228], [2.546, 6.866, 8.927], [3.883, 5.871, 6.747], [1.753, 7.31, 6.03], [1.138, 7.174, 11.488], [7.143, 2.103, 12.003], [2.718, 0.179, 10.327], [9.83, 2.774, 5.727], [2.514, 5.866, 5.852], [5.71, 3.415, 8.2], [3.276, 10.614, 12.756], [4.73, 3.816, 17.458], [7.04, 8.724, 6.026], [5.522, 9.421, 11.712], [1.777, 2.624, 10.462], [8.46, 1.379, 8.208], [5.574, 3.362, 9.829], [0.686, 0.706, 11.827], [4.424, 7.41, 6.772], [8.379, 7.162, 11.598], [5.634, 8.903, 5.222], [7.355, 4.896, 13.347], [0.404, 2.255, 11.234], [9.16, 6.843, 7.565], [8.917, 5.226, 5.514], [2.968, 1.693, 9.819], [9.982, 7.01, 11.792], [3.354, 1.25, 6.704], [6.888, 8.104, 7.548], [1.818, 6.216, 12.576], [7.098, 3.296, 5.931], [4.581, 2.198, 6.192], [8.854, 0.055, 7.358], [7.598, 3.372, 12.85], [4.657, 6.653, 16.343], [1.863, 7.658, 7.649], [7.596, 5.788, 11.91], [5.9, 4.937, 13.948], [4.922, 10.588, 12.656], [8.114, 7.74, 5.28], [9.478, 2.483, 24.448], [7.197, 2.368, 19.068], [8.387, 5.934, 20.837], [6.67, 2.48, 24.498], [9.479, 5.985, 24.445], [8.379, 9.544, 20.835], [1.74, 4.231, 22.686], [4.235, 9.481, 24.449], [3.168, 11.225, 18.9], [8.235, 4.183, 18.903], [1.814, 9.562, 19.175], [10.774, 11.23, 24.074], [5.707, 6.0, 20.646], [4.515, 4.288, 20.387], [4.23, 2.488, 24.444], [8.383, 7.734, 19.018], [8.107, 2.482, 22.975], [5.674, 2.581, 20.36], [4.271, 7.73, 22.489], [3.542, 3.617, 18.621], [9.485, 9.483, 24.448], [2.105, 3.986, 14.37], [0.366, 6.008, 20.624], [4.227, 5.985, 24.449], [6.668, 5.981, 24.499], [4.264, 4.238, 22.489], [7.182, 6.025, 19.145], [5.524, 7.732, 24.074], [7.167, 9.459, 19.158], [2.858, 5.983, 22.973], [9.777, 4.251, 20.365], [9.79, 7.769, 20.429], [4.549, 7.74, 20.335], [6.99, 4.232, 22.685], [0.276, 7.732, 24.07], [3.916, 3.909, 16.072], [0.654, 11.243, 18.869], [5.898, 11.091, 18.731], [8.352, 2.446, 20.818], [9.516, 4.23, 22.491], [1.738, 6.125, 19.06], [1.821, 2.415, 19.164], [8.106, 5.982, 22.974], [4.522, 11.218, 20.335], [9.518, 11.23, 22.49], [1.42, 5.982, 24.496], [5.896, 7.727, 18.687], [9.764, 11.25, 20.39], [1.419, 2.481, 24.502], [6.676, 9.483, 24.5], [6.993, 11.231, 22.682], [5.519, 4.232, 24.072], [7.323, 6.374, 17.016], [5.672, 9.436, 20.588], [6.994, 7.733, 22.688], [5.526, 11.23, 24.073], [1.743, 11.232, 22.686], [4.269, 11.228, 22.492], [0.838, 4.28, 18.902], [9.519, 7.733, 22.488], [3.216, 7.812, 18.808], [2.862, 9.483, 22.975], [2.856, 2.482, 22.975], [3.129, 2.523, 20.844], [3.116, 5.888, 20.627], [1.746, 7.734, 22.68], [0.403, 9.525, 20.686], [10.77, 4.23, 24.075], [0.37, 2.507, 20.637], [8.111, 9.482, 22.976], [1.426, 9.48, 24.498], [3.148, 9.47, 20.812], [0.156, 4.999, 13.611], [8.579, 1.467, 15.034], [6.606, 7.825, 14.756], [6.236, 7.677, 16.52], [9.675, 1.039, 13.768], [1.687, 2.53, 17.023], [7.618, 8.287, 12.459], [5.706, 11.062, 16.269], [2.336, 2.474, 15.405], [3.702, 1.349, 15.276], [8.386, 1.062, 12.302], [2.777, 7.839, 14.824], [5.696, 1.508, 12.539], [0.927, 1.572, 14.615], [2.982, 7.962, 16.556], [1.915, 9.303, 17.05], [3.886, 5.692, 14.274], [7.123, 9.283, 16.998], [0.66, 7.8, 18.906], [8.388, 11.244, 18.84], [5.413, 7.034, 10.604], [4.617, 9.033, 16.667], [9.876, 9.862, 13.945], [5.916, 2.692, 17.31], [2.096, 6.383, 17.007], [5.584, 9.892, 14.022]]}, "notes_on_the_results": {"known_limit": "Where our DFT code holds a lanthanide's 4f shell in the core, it uses pslibrary's PAW files with an added f projector. That projector was set by agreement with VASP, so a repeat in VASP isn't wholly independent. "}, "run_times": ["melt and quench of 2 cells with the learned potential PET-MAD, 64 runs (170 atoms): 2,180 to 5,684 s each on 4 vCPUs (AMD EPYC, Intel Xeon).", "r²SCAN relaxation in our DFT code, 128 runs (170 atoms): 143 to 1,262 s each on 16 vCPUs (AMD EPYC, Intel Xeon).", "HSE06 single point in our DFT code, 4 runs (170 atoms): 430 to 771 s each on 16 vCPUs (AMD EPYC, Intel Xeon)."]}